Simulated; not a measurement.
{"formula": "Y2Cu2Ag", "space_group": "Cmmm", "property": "plasma frequency and Fermi velocity", "method": {"name": "r²SCAN", "program": "The DFT code and BoltzTraP2 26.3.1", "known_error": "In our tests on 28 metals, its plasma frequencies missed the measured ones by 13% in the median and were mostly too high, most of all in the magnets Fe and FeSn, at 1.7 and 2.6 times the measured."}, "notes": ["BoltzTraP2 interpolated the bands from 860 irreducible k-points. The sums over the Fermi surface are at 300 K, without spin–orbit coupling. The plasma frequency is Drude's, unscreened. All electrons are taken to have one mean free path λ, which isn't calculated. Correlations that make electrons heavier are left out."], "structure": {"cell": {"a": 4, "b": 14.072, "c": 3.617}, "sites": [["Y", "4i", 0, 0.1269, 0], ["Cu", "4j", 0, 0.2989, 0.5], ["Ag", "2c", 0.5, 0, 0.5]], "relaxed_in": "r²SCAN", "starting_structure": "a calculated one from the Alexandria database"}, "values": {"plasma_frequency_eV": 4.46, "rms_fermi_velocity_1e5_m_per_s": 4.77, "resistivity_times_mean_free_path_1e-16_ohm_m2": 12.5, "lowest_plasma_frequency_eV": 3.91, "highest_plasma_frequency_eV": 5.06, "resistivity_times_mean_free_path_along_best_axis_1e-16_ohm_m2": 9.99, "resistivity_times_mean_free_path_along_worst_axis_1e-16_ohm_m2": 15.3}, "ground_state": {"method": "r²SCAN", "program": "dft", "energy_above_hull_meV_per_atom": 7, "magnetic_order": "none"}, "notes_on_the_results": {"notes": ["The plasma frequency is 5.06 eV along a, 4.33 along c and 3.91 along b, with a root mean square of 4.46. On their own k-mesh, these sums have 0.68 states per eV and atom at the Fermi level.", "The resistivity times λ is 9.99 × 10⁻¹⁶ Ω m² along a, 13.6 along c and 15.3 along b, with a harmonic mean of 12.5."]}, "run_times": {"this_property": ["r²SCAN single point with band energies, 4 runs (5 atoms, 448 k-points): from 22 s (bands at 138 k-points) to 27 s (bands at 320 k-points) on 4 vCPUs, summing to 95 s.", "r²SCAN single point with band energies (5 atoms, 448 k-points, bands at 860 k-points): 12 s on 16 vCPUs (AMD EPYC).", "BoltzTraP2, band interpolation and Boltzmann transport, 3 runs (5 atoms, 6 bands): from 5 s (335 irreducible k-points) to 10 s (860 irreducible k-points) on 4 vCPUs (AMD EPYC), summing to 21 s.", "Together these used 11 vCPU-minutes."]}}